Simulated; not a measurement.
{"formula": "Ag3CdF7", "space_group": "Cm", "property": "band gap", "method": {"name": "HSE06, without phonons or spin–orbit coupling", "program": "dft", "known_error": "We have no test on such magnets, and in our tests on 44 magnetic insulators of 3d metals HSE06 missed the measured gap by 0.7 eV on average."}, "notes": ["The least direct gap is taken within one spin.", "Coordinates of k are in the reciprocal axes of the conventional cell.", "The remaining notes are on the crystal's structure and ground state.", "Without a U, r²SCAN can turn an insulating oxide or halide with moments into a metal.", "r²SCAN can give a metal moments that are too large, or that the real one lacks, and can choose the wrong order."], "caution": "The crystal's structure or ground state is in some doubt; see the notes after the results.", "structure": {"cell": {"a": 7.925, "b": 7.632, "c": 6.435, "beta": 125.17}, "sites": [["Ag", "2a", 0, 0, 0], ["Ag", "4b", 0.0049, 0.2454, 0.5118], ["Cd", "2a", 0.4923, 0, 0.0352], ["F", "2a", 0.1325, 0, 0.7478], ["F", "2a", 0.3941, 0, 0.3221], ["F", "2a", 0.8166, 0, 0.1649], ["F", "4b", 0.1081, 0.2521, 0.2755], ["F", "4b", 0.4232, 0.2279, 0.7694]], "relaxed_in": "r²SCAN", "starting_structure": "a calculated one from the Alexandria database"}, "values": {"band_gap_eV": 0.47, "gap_type": "indirect", "valence_top_at": "zone-boundary point k = (0, 0, 0.5)", "conduction_bottom_at": "zone-boundary point k = (1, 0, −0.5)", "least_direct_gap_eV": 0.65, "least_direct_gap_at": "zone-boundary point k = (1, 0, −0.5)", "sizes_of_the_largest_moments_within_atomic_spheres_μB": {"Ag": 0.57, "F": 0.14}}, "ground_state": {"method": "r²SCAN", "program": "dft", "energy_above_hull_meV_per_atom": 53, "band_gap_eV": 0.0, "magnetic_order": "ferromagnetic", "kind_of_order_is_decided_in_this_method": false}, "notes_on_the_results": {"notes": ["Both edges belong to the minority spin.", "The remaining notes are on the crystal's structure and ground state.", "The magnetic order is undecided, since the lowest states are too close to rank with confidence."]}, "run_times": {"this_property": ["HSE06 single point with band energies, 3 runs (11 atoms, 100 k-points, spin-polarised): from 58 s (bands at 5 k-points) to 81 s (bands at 7 k-points) on 16 vCPUs, summing to 3.6 min.", "PBEsol+U single point, 2 runs (11 atoms, 16 k-points, spin-polarised): 8 s each on 4 vCPUs (Intel Xeon).", "PBEsol+U search for the lowest filling of the orbitals (11 atoms, 16 k-points, spin-polarised, light settings): 26 s on 4 vCPUs (Intel Xeon).", "Together these used 60 vCPU-minutes."]}}